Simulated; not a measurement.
{"formula": "AgIn2SbTe2", "space_group": "Cmc2_1", "property": "refractive index and optical absorption", "method": {"name": "r²SCAN+rVV10 by independent particles, moved to HSE06's gap, without excitons, local fields, phonons or spin–orbit coupling", "program": "dft", "known_error": "In our tests on 54 crystals with direct gaps over 1.2 eV, it missed the refractive index measured below the gap by 3% on average, while Abbe numbers were about a quarter too high, and absorption near the edge was often only half the measured."}, "notes": ["If p, d or f levels of Sb and Te form a band edge, spin–orbit coupling mixes them, which can shrink the spread between polarisations.", "The onsets share the error of HSE06's gap. In our tests on 80 compounds of Cu or Ag, HSE06 missed the measured gap by 0.35 eV on average, and was usually too narrow.", "Coordinates of k are in the reciprocal axes of the conventional cell.", "The remaining notes are on the crystal's structure and ground state.", "r²SCAN+rVV10 puts Cu's and Ag's filled d levels too high, so such a compound's gap is typically 0.6 to 1.1 eV too narrow, and can close."], "caution": "Some of these results are doubtful; see the notes after them.", "structure": {"cell": {"a": 13.727, "b": 7.895, "c": 7.571}, "sites": [["Ag", "4a", 0, 0.1789, 0], ["In", "8b", 0.154, 0.3202, 0.4859], ["Sb", "4a", 0, 0.1376, 0.3532], ["Te", "8b", 0.168, 0.3369, 0.8666]], "relaxed_in": "r²SCAN+rVV10", "starting_structure": "a calculated one from the Alexandria database"}, "values": {"refractive_index_at_long_wavelengths": 3.54, "electronic_permittivity": 12.5, "refractive_index_at_589_nm": 3.51, "refractive_index_at_589_nm_by_polarisation": {"along a": 3.9, "along b": 3.19, "along c": 3.43}, "birefringence_at_long_wavelengths": 0.391, "birefringence_at_589_nm": 0.708, "abbe_number": null, "onset_of_direct_absorption_at_1_per_μm_eV": 0.58, "onset_above_band_gap_eV": 0.1, "onset_of_direct_absorption_at_10_per_μm_eV": 1.45, "direct_absorption_at_589_nm_per_μm": 26, "efficiency_of_an_ideal_solar_cell_0.5_μm_thick_by_direct_absorption_percent": 12.5}, "ground_state": {"method": "r²SCAN+rVV10", "program": "dft", "energy_above_hull_meV_per_atom": 85, "magnetic_order": "none"}, "notes_on_the_results": {"notes": ["Every transition is moved up by 0.20 eV, which makes the least direct gap 0.56 eV, as in HSE06. The band gap in HSE06 is 0.47 eV, and without phonons nothing is absorbed between the two.", "The transition across r²SCAN+rVV10's least direct gap, at a point near k = (0.01, 0.04, 0), is allowed: its Kane energy 2|p|²/m is 3.18 eV, as a mean over polarisations (0.00 along a, 3.1 along b and 6.4 along c).", "Some polarisation reaches 1 per μm at 0.56 eV, and at 1.00 eV all of them do, a spread of 0.44 eV. By axis, it is first reached at 1.00 eV along a, 0.59 eV along b and 0.56 eV along c.", "Up to 8 eV, the mean ε₂, smoothed, has peaks of 8.2 at 2.1 eV and 12 at 4.3 eV.", "Light of 589 nm lies above the direct gap, so the index there is the real part of a complex one, which we haven't tested and which can change fast with the wavelength. The mean index doesn't rise from 656 nm to 486, where it is 3.63 and 3.48, so it has no Abbe number.", "Sunlight (AM1.5G) offers 66.8 mA/cm² above the band gap of 0.47 eV, of which a film 500 nm thick on a mirror, with no reflection at its front, absorbs 62.4 by direct transitions. With only the radiative loss of a perfect absorber with that gap, a film's efficiency would be 12.5%.", "Spin–orbit coupling, which is left out, narrows the least direct gap by 0.18 eV, and may move the onsets by as much. A solar cell's efficiency could be far from this one."]}, "run_times": {"this_property": ["HSE06 single point with band energies, 2 runs (12 atoms, 36 k-points): 85 s (bands at 5 k-points) and 91 s (bands at 4 k-points) on 16 vCPUs (AMD EPYC).", "HSE06 single point (12 atoms, 36 k-points): 2.0 min on 16 vCPUs (AMD EPYC).", "r²SCAN+rVV10 single point with independent-particle optics, 2 runs (12 atoms, 96 k-points): 90 s (1 k-point for the optics, 17 empty bands) and 22 min (71 empty bands) on 4 vCPUs (AMD EPYC).", "Together these used 2.9 vCPU-hours."]}}